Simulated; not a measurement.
{"formula": "AgVWO6", "space_group": "P-31c", "property": "refractive index and optical absorption", "method": {"name": "r²SCAN by independent particles, moved to HSE06's gap, without excitons, local fields, phonons or spin–orbit coupling", "program": "dft", "known_error": "In our tests on 54 crystals with direct gaps over 1.2 eV, it missed the refractive index measured below the gap by 3% on average, while Abbe numbers were about a quarter too high, and absorption near the edge was often only half the measured."}, "notes": ["If p, d or f levels of W form a band edge, spin–orbit coupling mixes them, which can brighten a weak or forbidden transition, though not one that parity forbids.", "The onsets share the error of HSE06's gap. In our tests on nine compounds of Cu with an early transition metal, HSE06 was usually too wide, by 0.3 eV on average, and in two such oxides of Ag it was within 0.25.", "Coordinates of k are in the reciprocal axes of the conventional cell.", "The remaining notes are on the crystal's structure and ground state.", "r²SCAN puts Cu's and Ag's filled d levels too high, so such a compound's gap is typically 0.8 to 1.5 eV too narrow, and can close."], "structure": {"cell": {"a": 5.041, "c": 9.904}, "sites": [["Ag", "2b", 0, 0, 0], ["V", "2c", "1/3", "2/3", 0.25], ["W", "2d", "2/3", "1/3", 0.25], ["O", "12i", 0.0057, 0.3834, 0.1431]], "relaxed_in": "r²SCAN", "starting_structure": "a calculated one from the Alexandria database"}, "values": {"refractive_index_at_long_wavelengths": 2.83, "electronic_permittivity": 8.03, "refractive_index_at_589_nm": 3.82, "refractive_index_at_589_nm_by_polarisation": {"across c": 3.81, "along c": 3.86}, "birefringence_at_long_wavelengths": 0.061, "birefringence_at_589_nm": 0.056, "abbe_number": null, "onset_of_direct_absorption_at_1_per_μm_eV": 1.69, "onset_above_band_gap_eV": 0.18, "onset_of_direct_absorption_at_10_per_μm_eV": 2.05, "direct_absorption_at_589_nm_per_μm": 13, "efficiency_of_an_ideal_solar_cell_0.5_μm_thick_by_direct_absorption_percent": 25.0}, "ground_state": {"method": "r²SCAN", "program": "dft", "energy_above_hull_meV_per_atom": 94, "magnetic_order": "none"}, "notes_on_the_results": {"notes": ["Every transition is moved up by 0.84 eV, which makes the least direct gap 1.69 eV, as in HSE06. The band gap in HSE06 is 1.51 eV, and without phonons nothing is absorbed between the two.", "The transition across r²SCAN's least direct gap, at a point near k = (0.41, 0.19, 0.16), is weak: its Kane energy 2|p|²/m is 0.05 eV, as a mean over polarisations (0.00 across c and 0.15 along c). No transition at that point up to 3.0 eV higher has a mean Kane energy of 1 eV.", "The polarisations' onsets lie close together: their spread, from where one reaches 1 per μm to where all do, is 0.05 eV.", "Up to 9 eV, the mean ε₂, smoothed by 0.1 eV, has peaks of 13 at 2.5 eV, 8.2 at 4.2 eV, 5.5 at 6.0 eV and 4.9 at 7.7 eV.", "Light of 589 nm lies above the direct gap, so the index there is the real part of a complex one, which we haven't tested and which can change fast with the wavelength. The mean index doesn't rise from 656 nm to 486, where it is 3.49 and 2.81, so it has no Abbe number.", "Sunlight (AM1.5G) offers 28.8 mA/cm² above the band gap of 1.51 eV, of which a film 500 nm thick on a mirror, with no reflection at its front, absorbs 22.6 by direct transitions. With only the radiative loss of a perfect absorber with that gap, a film's efficiency would be 25.0%."]}, "run_times": {"this_property": ["HSE06 single point with band energies (18 atoms, 75 k-points, bands at 5 k-points): 46 s on 16 vCPUs (AMD EPYC).", "r²SCAN single point with independent-particle optics (18 atoms, 196 k-points, 152 bands, k·p interpolation between the k-points): 73 s on 4 vCPUs (AMD EPYC).", "r²SCAN single point with independent-particle optics (18 atoms, 196 k-points, 1 k-point for the optics, 43 empty bands): 25 s on 4 vCPUs (AMD EPYC).", "Together these used 19 vCPU-minutes."]}}